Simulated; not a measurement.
{"series": "Loss of a proton from Ti(IV) with n × silicate, at a net charge of 0", "what_changes": "the number of ligands, n", "about": "These values are gathered from the members' own records, and the series may have further members that aren't given here. A pair of members is compared in the methods that have both. The methods disagree on it if two put it in opposite orders, each by more than any stated margin, and it's otherwise too close to tell if one is within that margin. Signs are counted likewise. A percentage is null where the mean size is within the margin. Agreement between methods doesn't show that they're right.", "quantities": [{"quantity": "pKa, with 12 outer waters", "methods_and_checks": ["Single points in def2-TZVPD and SMD water, with any CCSD(T) in a local approximation (DLPNO) and near its basis limit, on B3LYP-D4's structures and vibrations of the lowest forms that a learned potential proposed, at 25 °C. Any CCSD(T) has ωB97M-V's outer waters. All methods share their arrangements, which scatter by about 6 kJ/mol a solute, so small differences between members may be chance. Against 183 pKa values of complexes and oxoacids that were measured, or follow from measured constants, ωB97M-V's values with 12 outer waters were 1.6 powers of ten off on average (26% of their mean size), with a mean error of −0.3. The other methods' average misses were: PBE0-D3(BJ) 2.2, r²SCAN-D4 2.6, CCSD(T) 2.1 (on 81). Between like-charged cases that differ only in the ion or the ligand, the 1548 changes were off by 55% of their measured mean size, and 90% of the 1221 of a power of ten or more had the right sign. Within one oxidation state, the 563 changes were off by 80% of their measured mean size, and 85% of the 362 of a power of ten or more had the right sign. The check of ωB97M-V, whose marks were 2 powers of ten, 50% and 85%, was missed. ", {"for": ["n = 1"], "about": "The local approximation can err more for a metal's oxo ions than for other species. On seven such reactions it was within 0.04 eV of canonical CCSD(T) for four, and off by 1.0, 2.2 and 2.3 powers of ten for the rest, the last being for HMnO₄'s pKa with no outer waters, which it puts at −2.0 against the canonical −4.3 (about 50% off)."}], "members": [{"member": "n = 1", "note": "[Ti(H₃SiO₄)(OH)₃(H₂O)₂] ⇌ [TiO(H₃SiO₄)(OH)₂]⁻ + 2 H₂O + H⁺.", "ωB97M-V": 5.5, "PBE0-D3(BJ)": 1.3, "r²SCAN-D4": 4.0}, {"member": "n = 2", "note": "[TiO(H₃SiO₄)₂(H₂O)₂] + H₂O ⇌ [Ti(H₃SiO₄)₂(OH)₃(H₂O)]⁻ + H⁺.", "ωB97M-V": 8.2, "PBE0-D3(BJ)": 8.9, "r²SCAN-D4": 7.3}]}, {"quantity": "pKa, with no outer waters", "methods_and_checks": ["Single points in def2-TZVPD and SMD water, with any CCSD(T) in a local approximation (DLPNO) and near its basis limit, on B3LYP-D4's structures and vibrations of the lowest forms that a learned potential proposed, at 25 °C. Each species' form was chosen by ωB97M-V, allowing for outer waters, and so needn't be its lowest without them, or in another method. Against 184 pKa values of complexes and oxoacids that were measured, or follow from measured constants, ωB97M-V's values with no outer waters were 3.7 powers of ten off on average (61% of their mean size), with a mean error of −1.6. The other methods' average misses were: PBE0-D3(BJ) 3.7, r²SCAN-D4 3.6, LC-ωPBE-D3(BJ) 3.8, CCSD(T) 4.3 (on 98). Between like-charged cases that differ only in the ion or the ligand, the 1583 changes were off by 91% of their measured mean size, and 87% of the 1256 of a power of ten or more had the right sign. Within one oxidation state, the 564 changes were off by 118% of their measured mean size, and 85% of the 363 of a power of ten or more had the right sign. The check of ωB97M-V, whose marks were 2 powers of ten, 50% and 85%, was missed. ", {"for": ["n = 1"], "about": "The local approximation can err more for a metal's oxo ions than for other species. On seven such reactions it was within 0.04 eV of canonical CCSD(T) for four, and off by 1.0, 2.2 and 2.3 powers of ten for the rest, the last being for HMnO₄'s pKa with no outer waters, which it puts at −2.0 against the canonical −4.3 (about 50% off)."}], "members": [{"member": "n = 1", "note": "[Ti(H₃SiO₄)(OH)₃(H₂O)₂] ⇌ [TiO(H₃SiO₄)(OH)₂]⁻ + 2 H₂O + H⁺.", "ωB97M-V": 2.4, "PBE0-D3(BJ)": 4.0, "r²SCAN-D4": 5.3, "LC-ωPBE-D3(BJ)": 3.2}, {"member": "n = 2", "note": "[TiO(H₃SiO₄)₂(H₂O)₃] ⇌ [Ti(H₃SiO₄)₂(OH)₃(H₂O)]⁻ + H⁺.", "ωB97M-V": 3.9, "PBE0-D3(BJ)": 6.3, "r²SCAN-D4": 4.1, "LC-ωPBE-D3(BJ)": 7.7}]}]}